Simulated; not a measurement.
{"formula": "Ru2SbAs3", "space_group": "Pm", "property": "lattice thermal conductivity", "of": {"temperature_K": 600}, "method": {"name": "the phonons' Boltzmann equation with three-phonon, four-phonon and isotope scattering, and wave-like tunnelling between branches, on forces from r²SCAN", "program": "The DFT code, phono3py 4.13 and FourPhonon 1.3, with our own scripts for the force constants", "known_error": "In our test of r²SCAN near 300 K on 44 crystals that are bonded in three dimensions, it lay typically 13% above single crystals' measured values and 50% above polycrystals', and one in ten was off by a factor of 2."}, "notes": ["Sb and As are ordered here on sites with like surroundings, over which a real sample may mix them at random. The conductivity is the ordered model's. Scattering by disorder is left out, so the disordered alloy's may be several times lower, above all where it mixes unlike masses.", "The conductivity is a mean over directions, for the perfect lattice as it is at 0 K, whether or not that survives to this temperature.", "The force constants were fitted to the forces in 244 randomly displaced supercells, with Born charges found by perturbation theory with r²SCAN.", "The strongest bonds set the cubic forces' share, which says little of a loosely held atom.", "The carriers' medians are weighted by the heat that each mode carries, and that of the free path needn't be the product of the other two. These medians follow whichever modes still carry the heat, so more scattering can raise them.", "Branches are counted from the lowest at each wavevector.", "The phonons' mesh has 2,079 wavevectors, and a listed mode's share of the heat is that of all its equivalent wavevectors together. The modes nearest Γ also stand for the longer waves that the mesh misses, so their shares, and those of the lowest frequencies, depend on the mesh.", "Tunnelling between branches is in the conductivity, and is left out of the shares of the heat and of the medians.", "The grains' walls are taken to scatter every phonon. The values by axis within one grain include tunnelling.", "An element's sites are numbered in the order in which the structure lists them.", "Wavevectors q are in the reciprocal axes of the conventional cell.", "The values leave out spin–orbit coupling."], "caution": "The crystal's structure or ground state is in some doubt; see the notes after the results.", "values": {"conductivity_W_per_m_K": 10, "conductivity_by_axis_W_per_m_K": {"a": 9.7, "b": 12, "c": 9.4}, "principal_conductivities_W_per_m_K": [8.5, 10, 12], "isotopically_pure_conductivity_W_per_m_K": 11, "conductivity_in_100_nm_grains_W_per_m_K": 7.5, "conductivity_by_axis_within_one_100_nm_grain_W_per_m_K": {"a": 6.6, "b": 9.0, "c": 6.8}, "frequency_below_which_heat_is_carried_in_100_nm_grains_cm-1": {"50%": 114, "90%": 195}, "percent_of_heat_by_the_lowest_three_branches_in_100_nm_grains": 58, "lattice_thermal_diffusivity_mm2_per_s": 4.6, "isochoric_heat_capacity_MJ_per_m3_K": 2.25, "heat_carriers": {"median_free_path_nm": 23, "median_speed_km_per_s": 2.6, "median_lifetime_ps": 8.9, "percent_of_heat_capacity_that_carries_half_the_heat": 3.3}, "frequency_below_which_heat_is_carried_cm-1": {"50%": 95, "90%": 188}, "percent_of_heat_by_frequency_cm-1": {"0 to 25": 5, "25 to 50": 16, "50 to 75": 16, "75 to 100": 16, "100 to 125": 12, "125 to 150": 11, "150 to 175": 9, "175 to 200": 9, "200 to 225": 4, "over 225": 2}, "percent_of_heat_by_branch": {"1": 23, "2": 19, "3": 25, "4": 7, "5": 4, "6": 4, "7 to 18": 18}, "modes_that_carry_the_most_heat": [{"branch": 3, "at": "q = (1/11, 0, 0)", "equivalent_wavevectors": 2, "frequency_cm-1": 32, "speed_km_per_s": 5.8, "lifetime_ps": 75, "percent_of_heat": 1.7}, {"branch": 1, "at": "q = (0, 1/21, 0)", "equivalent_wavevectors": 2, "frequency_cm-1": 16, "speed_km_per_s": 3.0, "lifetime_ps": 240, "percent_of_heat": 1.3}, {"branch": 3, "at": "q = (0, 1/21, 1/9)", "equivalent_wavevectors": 4, "frequency_cm-1": 43, "speed_km_per_s": 5.6, "lifetime_ps": 28, "percent_of_heat": 1.0}, {"branch": 1, "at": "q = (0, 0, 1/9)", "equivalent_wavevectors": 2, "frequency_cm-1": 17, "speed_km_per_s": 2.9, "lifetime_ps": 170, "percent_of_heat": 1.0}, {"branch": 3, "at": "q = (0, 1/21, 0)", "equivalent_wavevectors": 2, "frequency_cm-1": 29, "speed_km_per_s": 5.0, "lifetime_ps": 62, "percent_of_heat": 1.0}, {"branch": 3, "at": "q = (1/11, 1/21, 0)", "equivalent_wavevectors": 4, "frequency_cm-1": 45, "speed_km_per_s": 5.8, "lifetime_ps": 22, "percent_of_heat": 0.8}, {"branch": 1, "at": "q = (1/11, 1/21, 0)", "equivalent_wavevectors": 4, "frequency_cm-1": 23, "speed_km_per_s": 3.2, "lifetime_ps": 69, "percent_of_heat": 0.8}, {"branch": 3, "at": "q = (1/11, 1/21, −1/9)", "equivalent_wavevectors": 4, "frequency_cm-1": 57, "speed_km_per_s": 5.9, "lifetime_ps": 20, "percent_of_heat": 0.7}], "heat_capacity_weighted_anharmonic_linewidth_percent_of_frequency": 0.73, "cubic_forces_at_classical_thermal_displacements_percent_of_harmonic": 18, "four_phonon_percent_of_heat_carrying_phonons_scattering": 10, "tunnelling_percent_of_conductivity": 1}, "structure": {"cell": {"a": 5.574, "b": 3.062, "c": 6.343, "beta": 91.31}, "sites": [["Ru", "1a", 0, 0, 0], ["Ru", "1b", 0.4808, 0.5, 0.5174], ["Sb", "1a", 0.8241, 0, 0.3741], ["As", "1a", 0.1773, 0, 0.6515], ["As", "1b", 0.3205, 0.5, 0.1421], ["As", "1b", 0.6666, 0.5, 0.8766]], "relaxed_in": "r²SCAN", "starting_structure": "a calculated one from the Open Quantum Materials Database"}, "ground_state": {"method": "r²SCAN", "program": "dft", "energy_above_hull_meV_per_atom": 41, "magnetic_order": "none"}, "notes_on_the_results": {"notes": ["The direction of the lowest principal value lies 41° from the normal to a and b.", "The conductivity would be 17% higher without four-phonon scattering, and 3% lower in the relaxation-time approximation.", "Our own correction for the longest sound waves, which phono3py's mesh samples poorly, gives 7% of the conductivity.", "By the fitted force constants, the lowest optical mode at Γ is 111 cm⁻¹, moving the atoms mostly along b, with 65% of its kinetic energy on Sb and 29% on As (18% on As3 and 11% on As2); and the lowest mode of the waves that double the cell, at q = (0, 0, 1/2), is 70 cm⁻¹, moving the atoms mostly along b, with 56% of its kinetic energy on Sb, 23% on Ru (22% on Ru2) and 21% on As (16% on As1). A mode can be low because its atoms are heavy, so these shares needn't show which atom is held most loosely.", "A separate calculation of its harmonic spectrum, by frozen waves, found no imaginary mode at its own wavevectors.", "The remaining notes are on the crystal's structure and ground state.", "In r²SCAN, a gap as narrow as this crystal's is often half the real one, or less."]}, "run_times": {"this_property": ["Drawing of randomly displaced supercells: 1 s on 4 vCPUs (AMD EPYC).", "r²SCAN single point, 216 runs: from 8 s (18 atoms, 60 k-points) to 72 s (30 atoms, 45 k-points) on 16 vCPUs, summing to 62 min.", "r²SCAN single point, 32 runs (18 atoms, 48 k-points): 28 to 44 s each on 4 vCPUs (Intel Xeon), summing to 20 min.", "r²SCAN DFPT permittivity and Born charges with their ground state (6 atoms, 336 k-points, further k-points of its own for the field's response): 40 s on 16 vCPUs (Intel Xeon).", "phono3py and FourPhonon, phonon Boltzmann transport with three-phonon scattering and randomly sampled four-phonon processes, after a fit of force constants to given forces (6 atoms, 2,079 three-phonon q-points): 3.2 min on 16 vCPUs (AMD EPYC).", "Together these used 19 vCPU-hours."]}}